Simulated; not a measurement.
{"formula": "Bi3NbO7", "space_group": "C222_1", "property": "Seebeck coefficient against doping and temperature", "of": {"carriers": "electrons"}, "method": {"name": "Boltzmann equation at a constant relaxation time, on r²SCAN's bands with spin–orbit coupling", "program": "The DFT code and BoltzTraP2 26.3.1"}, "notes": ["BoltzTraP2 interpolated the bands from 189 k-points that symmetry leaves distinct, and misses further points near the edges by about 1 meV.", "Each mass is that of one parabolic band with as many electrons and the same conductivity or Seebeck coefficient.", "The values without an axis are for grains of all orientations side by side.", "While one sign of carrier conducts, the coefficient depends on how the relaxation time changes with energy, and not on its length. The second set of values has scattering in proportion to the density of states, which in doped crystals missed measurements by more, nearly always falling short, and sometimes had the wrong sign.", "Doping only moves the Fermi level in the static crystal's bands, which is crude at 10²¹ per cm³. Phonon drag and polarons are left out, and whether the crystal can be so doped or so heated isn't calculated.", "The remaining notes are on the crystal's structure and ground state.", "With spin–orbit coupling a gap in r²SCAN is usually too narrow, so it needn't be nearer the real one than the gap without."], "caution": "Some of these results are doubtful; see the notes after them.", "values": {"net_doping_per_cm3": [1e+18, 1e+19, 1e+20, 1e+21], "seebeck_coefficient_microvolt_per_K": {"300 K": [-483, -293, -154, -71], "600 K": [-649, -452, -268, -120], "900 K": [-725, -527, -333, -157]}, "seebeck_coefficient_with_scattering_by_density_of_states_microvolt_per_K": {"300 K": [-391, -198, -32, -4], "600 K": [-518, -321, -134, -21], "900 K": [-601, -403, -210, -57]}, "seebeck_coefficient_by_axis_microvolt_per_K": {"a": {"300 K": [-463, -272, -128, -48], "600 K": [-614, -417, -234, -97], "900 K": [-697, -500, -307, -142]}, "b": {"300 K": [-492, -304, -169, -67], "600 K": [-655, -458, -272, -111], "900 K": [-718, -520, -324, -140]}, "c": {"300 K": [-490, -299, -157, -82], "600 K": [-661, -464, -280, -134], "900 K": [-740, -543, -348, -173]}}, "conductivity_over_relaxation_time_1e18_per_ohm_m_s": {"300 K": [0.032, 0.31, 2.5, 14], "600 K": [0.018, 0.18, 1.7, 12], "900 K": [0.013, 0.13, 1.2, 9.8]}, "conductivity_over_relaxation_time_by_axis_1e18_per_ohm_m_s": {"a": {"300 K": [0.026, 0.25, 1.8, 6.7], "600 K": [0.012, 0.12, 1.0, 5.6], "900 K": [0.007, 0.07, 0.66, 4.6]}, "b": {"300 K": [0.03, 0.29, 2.5, 16], "600 K": [0.019, 0.19, 1.8, 13], "900 K": [0.013, 0.13, 1.3, 9.9]}, "c": {"300 K": [0.04, 0.39, 3.2, 19], "600 K": [0.025, 0.24, 2.3, 17], "900 K": [0.018, 0.18, 1.8, 15]}}, "fermi_level_above_the_conduction_band_bottom_eV": {"300 K": [-0.08, -0.01, 0.07, 0.18], "600 K": [-0.24, -0.12, 0.0, 0.16], "900 K": [-0.45, -0.27, -0.09, 0.12]}, "conductivity_mass_in_electron_masses": {"300 K": [0.89, 0.91, 1.1, 2.0], "600 K": [1.5, 1.5, 1.7, 2.4], "900 K": [2.2, 2.2, 2.3, 2.9]}, "seebeck_mass_in_electron_masses": {"300 K": [0.92, 0.96, 1.4, 2.4], "600 K": [1.7, 1.7, 1.8, 2.3], "900 K": [2.0, 2.0, 2.0, 2.2]}, "highest_power_factor_over_relaxation_time_1e10_W_per_m_K2_s": {"300 K": 7.9, "600 K": 18, "900 K": 24}, "doping_at_that_power_factor_per_cm3": {"300 K": 5e+20, "600 K": 6e+20, "900 K": 8e+20}, "seebeck_coefficient_at_that_power_factor_microvolt_per_K": {"300 K": -99, "600 K": -152, "900 K": -171}, "with_a_coefficient_of_at_least_100_microvolt_per_K": {"highest_power_factor_over_relaxation_time_1e10_W_per_m_K2_s": {"300 K": 7.9}, "doping_at_that_power_factor_per_cm3": {"300 K": 4e+20}, "seebeck_coefficient_at_that_power_factor_microvolt_per_K": {"300 K": -100}}, "gap_of_these_bands_eV": 2.19}, "structure": {"cell": {"a": 7.881, "b": 10.914, "c": 7.612}, "sites": [["Bi", "4a", 0.049, 0, 0], ["Bi", "8c", 0.2381, 0.2564, 0.7586], ["Nb", "4a", 0.5067, 0, 0], ["O", "4b", 0, 0.1354, 0.25], ["O", "4b", 0, 0.5543, 0.25], ["O", "4b", 0, 0.8622, 0.25], ["O", "8c", 0.1601, 0.3701, 0.0537], ["O", "8c", 0.2039, 0.3849, 0.4616]], "relaxed_in": "r²SCAN", "starting_structure": "a calculated one from the Alexandria database"}, "ground_state": {"method": "r²SCAN", "program": "dft", "energy_above_hull_meV_per_atom": 17, "magnetic_order": "none"}, "notes_on_the_results": {"notes": ["The bands have a gap of 2.19 eV, against a gap of 2.34 eV without spin–orbit coupling.", "Within 0.3 eV of their bottom, the conduction bands have minima at the zone-boundary point k = (0, 1, 0) (one valley), at a point near k = (0.47, 0, 0.23) (4 valleys, in one spin–orbit branch, 0.09 eV higher), at the zone-boundary point k = (0.5, 0.5, 0) (2 valleys, in one spin–orbit branch, 0.18 eV higher), at Γ (one valley, in one spin–orbit branch, 0.18 eV higher) and further off at other points. Here k is in the reciprocal axes of the conventional cell. Valleys with a barrier of under 15 meV between them count as one. Where the coupling parts the spins, a valley that is named for a point may lie beside it.", "The highest power factor is sought among the dopings of 10¹⁷ to 10²¹ per cm³ that give the coefficient the carriers' own sign, and leave the Fermi level within 0.5 eV of the gap. At 300 K its coefficient is under 100 μV/K in size, so the carriers' own conduction of heat would leave a poor thermoelectric.", "The remaining notes are on the crystal's structure and ground state.", "The crystal lies 17 meV per atom above another structure of this formula, one built by analogy with a form of Sm₃NbO₇, in space group P-1.", "Without spin–orbit coupling, a wide gap in r²SCAN of an oxide of Bi is typically within about 10% of the measured edge of absorption."], "on_the_method": {"known_error": "In our only tests with gaps over 1 eV in r²SCAN, on three oxides and TiCoSb, whose gaps reach 2.2 eV, it fell short of all 14 measured coefficients, typically by a third."}}, "run_times": {"this_property": ["r²SCAN+SOC single point with band energies, 3 runs (22 atoms, 36 k-points): from 56 s (bands at 32 k-points) to 2.4 min (bands at 131 k-points) on 16 vCPUs (AMD EPYC), summing to 4.8 min.", "BoltzTraP2, band interpolation and Boltzmann transport (22 atoms, 24 bands, 189 irreducible k-points): 4 s on 4 vCPUs (AMD EPYC).", "BoltzTraP2, band interpolation and search for valleys (22 atoms, 24 bands, 189 irreducible k-points): 2 s on 4 vCPUs (AMD EPYC).", "Together these used 77 vCPU-minutes."]}}